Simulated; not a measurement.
{"formula": "HfSe2S", "space_group": "P2_1/m", "property": "relaxed structure and formation energy", "method": {"name": "r²SCAN+rVV10", "program": "dft", "known_error": "On layered crystals in our tests, it missed measured formation enthalpies by 0.08 eV per atom and volumes by 1.9% on average. Its competing phases and elements may have used any of our builds. Put on one zero, their energies agreed within 0.13 meV per atom in nine of ten, but about one magnetic run in fifty ended in another state."}, "notes": ["A learned potential took the relaxation's first steps, and DFT finished it. No distortion of lower symmetry was looked for, except any that an order of spins or orbitals brings, so the crystal may be unstable against one.", "The values with spin–orbit coupling rest on a further run, with no atom moved. All the others leave it out.", "The hull is built from a list of measured and predicted phases of these elements, in the same method. Most of those were relaxed by a learned potential and then loosely by DFT, which in a few left the potential's cell as it was.", "In our tests the cohesive energies of 22 transition metals missed by 0.4 eV per atom on average, and a compound carries its elements' errors in proportion.", "A label such as Se1 counts that element's sites, in the structure's order.", "The formation energy is relative to hcp Hf, trigonal Se and orthorhombic S₈.", "Our list of phases has no other structure of this formula, so none was compared."], "caution": "Some of these results are doubtful; see the notes after them.", "values": {"formation_energy_eV_per_atom": -1.27, "energy_above_hull_meV_per_atom": 0, "cohesive_energy_eV_per_atom": 5.06, "band_gap_eV": 0.59, "gap_is_direct": false, "least_direct_gap_eV": 0.78, "density_g_per_cm3": 6.86, "volume_Å3_per_atom": 22.29, "magnetic_order": "none", "formation_energy_with_spin_orbit_eV_per_atom": -1.266, "band_gap_with_spin_orbit_eV": 0.57, "least_direct_gap_with_spin_orbit_eV": 0.74, "dimensions_of_bonding": 2, "is_polar": false, "nearest_neighbours_Å": {"Se–Se": 2.35, "Hf–S": 2.58}, "neighbours": {"Hf": "4 S (2 at 2.58, 1 at 2.77 and 1 at 2.79 Å) and 4 Se (2 at 2.73 and 2 at 2.74 Å)", "Se1": "1 Se at 2.35 Å and 2 Hf at 2.73 Å", "Se2": "1 Se at 2.35 Å and 2 Hf at 2.74 Å", "S": "4 Hf (2 at 2.58, 1 at 2.77 and 1 at 2.79 Å)"}, "shortest_distances_of_other_pairs_Å": {"Hf–Hf": 3.67}, "lowest_mixture_of_other_formulas": [{"formula": "HfSe3", "space_group": "P2_1/m", "share_of_atoms": 0.5, "formation_energy_eV_per_atom": -1.173, "structure_is_from": "the Materials Project"}, {"formula": "HfS2", "space_group": "P-3m1", "share_of_atoms": 0.375, "formation_energy_eV_per_atom": -1.806, "structure_is_from": "the Materials Project"}, {"formula": "Se", "share_of_atoms": 0.125}], "energy_above_that_mixture_meV_per_atom": -6}, "structure": {"cell": {"a": 5.252, "b": 3.671, "c": 9.333, "beta": 97.67}, "sites": [["Hf", "2e", 0.2165, 0.25, 0.3534], ["Se", "2e", 0.0535, 0.25, 0.8219], ["Se", "2e", 0.6078, 0.25, 0.8287], ["S", "2e", 0.7377, 0.25, 0.4511]], "relaxed_in": "r²SCAN+rVV10", "before_relaxation": {"source": "a calculated one from the Open Quantum Materials Database", "space_group": "P2_1/m", "cell": {"a": 5.276, "b": 3.691, "c": 9.689, "beta": 97.13}, "sites": [["Hf", "2e", 0.2187, 0.25, 0.3584], ["Se", "2e", 0.0498, 0.25, 0.8114], ["Se", "2e", 0.5999, 0.25, 0.8175], ["S", "2e", 0.7388, 0.25, 0.4532]]}}, "notes_on_the_results": {"notes": ["With a gap as narrow as this crystal's, r²SCAN+rVV10 can put the wrong valley lowest, as it does in Ge.", "Through its 4 Se and 4 S, Hf shares faces with 2 Hf, edges with 4 Hf, and corners with 2 Hf.", "The strongest bonds, judged by their lengths, form layers, and the shortest contact between those is Se–Se at 3.90 Å.", "No moments survive from a start with parallel spins.", "The band gap is indirect, from Γ to the zone-boundary point k = (0.5, 0, 0). The least direct gap lies at the zone-boundary point k = (0.5, 0, 0). Here k is in the reciprocal axes of the conventional cell.", "At its size, the gap in r²SCAN+rVV10 is typically 20 to 40% too narrow, by our tests, and can be under half the real one."]}, "run_times": {"relaxation_and_ground_state": ["The learned potential PET-MAD, first guess at the structure, which DFT may not use (8 atoms): 12 s on 4 vCPUs (AMD EPYC).", "r²SCAN+rVV10 single point, 3 runs (8 atoms): from 8 s (48 k-points, spin-polarised) to 14 s (256 k-points) on 4 vCPUs, summing to 35 s.", "r²SCAN+rVV10 relaxation, 2 runs (8 atoms): 28 s (210 k-points, 6 steps) and 50 s (120 k-points, 7 steps) on 4 vCPUs (AMD EPYC).", "r²SCAN+rVV10 single point with band energies (8 atoms, 126 k-points, bands at 189 k-points): 18 s on 4 vCPUs (Intel Xeon 6975P-C).", "r²SCAN+rVV10 single point with band energies (8 atoms, 126 k-points, bands at 15 k-points): 3 s on one H100 GPU.", "r²SCAN+rVV10+SOC single point with band energies (8 atoms, 72 k-points, bands at 12 k-points): 37 s on 4 vCPUs (Intel Xeon Platinum 8259CL).", "Together these used 12 vCPU-minutes and 3 s of an H100."]}}